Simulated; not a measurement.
{"formula": "Nb2O2(Se2O5)(SeO3)2", "space_group": "Pc", "property": "vacancy", "of": {"defect": "Nb vacancy", "site": ["Nb", "2a", 0.3496, 0.4932, 0.8893], "charge": 0}, "method": {"name": "r²SCAN supercell, relaxed in a fixed cell", "program": "dft", "known_error": "In 25 pure metals the vacancy's energy was 0.3 eV from the measured one on average and up to 1.1 eV off, and five vacancies other than O's in compounds with a gap were 0.2 to 1.1 eV too low; no alloy or metallic compound was checked, and of magnetic compounds only two oxides, whose O vacancies were 0.3 and 0.9 eV too high."}, "notes": ["It is in a supercell of 76 atoms that repeats every 10.1 Å.", "In the compound the chemical potential of Nb is at most its element's, and wherever it is lower, the vacancy costs less by as much.", "Only the neutral defect was calculated, though in a crystal with a gap a charged one may cost less.", "An element's sites are numbered in the order in which the structure lists them.", "The remaining notes are on the crystal's structure and ground state.", "The gap in r²SCAN is typically 20 to 30% too narrow, by our tests."], "values": {"formation_energy_with_its_atom_put_in_its_element_eV": 13.57, "the_same_with_no_atom_moved_eV": 18.84, "element_as": "bcc Nb (space group Im-3m)", "change_of_net_moment_muB": 1.0}, "structure": {"cell": {"a": 11.461, "b": 6.724, "c": 7.59, "beta": 108.95}, "sites": [["Nb", "2a", 0, 0.0043, 0], ["Nb", "2a", 0.3496, 0.4932, 0.8893], ["Se", "2a", 0.0126, 0.4442, 0.7393], ["Se", "2a", 0.336, 0.0567, 0.1524], ["Se", "2a", 0.6613, 0.4824, 0.4333], ["Se", "2a", 0.6739, 0.0709, 0.7794], ["O", "2a", 0.0034, 0.0781, 0.2282], ["O", "2a", 0.011, 0.2871, 0.5592], ["O", "2a", 0.168, 0.4784, 0.8323], ["O", "2a", 0.1828, 0.0144, 0.0538], ["O", "2a", 0.3327, 0.2156, 0.3279], ["O", "2a", 0.3552, 0.4212, 0.6647], ["O", "2a", 0.3595, 0.2133, 0.9899], ["O", "2a", 0.5305, 0.4727, 0.5034], ["O", "2a", 0.5879, 0.0995, 0.3288], ["O", "2a", 0.6775, 0.246, 0.964], ["O", "2a", 0.7669, 0.4157, 0.626], ["O", "2a", 0.8205, 0.0212, 0.3891], ["O", "2a", 0.9921, 0.287, 0.9028]], "relaxed_in": "r²SCAN", "starting_structure": "a calculated one from the Materials Project"}, "ground_state": {"method": "r²SCAN", "program": "dft", "energy_above_hull_meV_per_atom": 0, "magnetic_order": "none"}, "notes_on_the_results": {"notes": ["Of the sites that DFT relaxed, the cheapest is Nb2.", "Relaxing moves the nearest atoms: 6 O by between 0.82 Å inwards and 0.33 Å outwards. That counts only the distance from the site, and the whole move is up to 2.04 Å. The distances that shorten by 0.4 Å or more, to under 3.6 Å, are 1 O–O from 2.82 to 1.22 Å, 1 Nb–O from 3.88 to 2.18 Å, 1 O–Se from 3.82 to 1.93 Å, 1 Nb–Se from 3.58 to 3.03 Å, 1 O–O from 2.86 to 1.59 Å, 1 O–Se from 3.08 to 2.34 Å and 31 more, which may include new bonds. Further out, 1 Se and 2 O move by 0.7 to 1.3 Å.", "The crystal's gap in r²SCAN is 2.82 eV, and the vacancy leaves 1.0 empty states in it, about 1.8 eV above the valence band. Further empty levels lie down to about 0.2 eV under the conduction band.", "A learned potential (PET-OMat) gave DFT its first guesses. It also pushed the atoms around this vacancy to look for other minima, and the lowest that it reached in that way led DFT to a higher form. 20 further starting structures for DFT had a new bond or two between the vacancy's anions, or one anion moved into the empty site. One of the second kind gave the lowest form. Also relaxed: Nb1 from a starting structure with an anion in the empty site, 0.10 eV higher (its largest move is O's 1.20 Å and its shortest new contact is O–O at 1.20 Å); Nb1 from a starting structure with an anion in the empty site, 0.10 eV higher (its largest move is O's 2.15 Å and its shortest new contact is O–O at 1.26 Å); Nb1 from a pushed guess, 0.18 eV higher (its largest move is O's 1.25 Å and its shortest new contact is O–O at 1.20 Å); Nb2 from a starting structure with an anion in the empty site, 0.22 eV higher; Nb1 from a starting structure with bonded anions, 0.44 eV higher; Nb2 from a pushed guess, 0.45 eV higher; Nb2 from a starting structure with bonded anions, 0.49 eV higher; Nb1 from a starting structure with an anion in the empty site, 0.51 eV higher; Nb2 from a starting structure with an anion in the empty site, 0.54 eV higher; Nb1 from a starting structure with bonded anions, 0.56 eV higher; Nb2 from its first guess, 0.56 eV higher; Nb1 from a starting structure with bonded anions, 0.60 eV higher; and 11 more."]}, "run_times": {"this_property": ["The learned potential PET-OMat, relaxations of a supercell with a vacancy (75 atoms, 2 defect positions): 6.8 min on 16 vCPUs (AMD EPYC).", "r²SCAN relaxation in a fixed cell, 53 runs (9 k-points): from 71 s (75 atoms, 22 steps) to 8.4 min (75 atoms, spin-polarised, 19 steps) on 16 vCPUs, summing to 3.1 h.", "r²SCAN single point, 59 runs: from 13 s (38 atoms, 36 k-points) to 3.2 min (75 atoms, 18 k-points, spin-polarised) on 16 vCPUs, summing to 65 min.", "r²SCAN single point (38 atoms, 18 k-points): 21 s on 4 vCPUs (AMD EPYC).", "Together these used 69 vCPU-hours.", "Its runs, timed or not, include those on the perfect crystal, but not any shared ones behind its element's energy."]}}